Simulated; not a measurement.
{"formula": "CoRh6Pt", "space_group": "P4/mmm", "property": "magnetic ground state among collinear orders", "method": {"name": "r²SCAN", "program": "dft", "known_error": "On metals of V to Ni other than oxides and halides in our tests, it told rightly whether a magnet has a net moment or is an antiferromagnet in 82 of 96, made strong magnets' net moments 14% too large on average, and gave moments to 13 of 22 that have no magnetic order. Its competing phases and elements may have used any of our builds. Put on one zero, their energies agreed within 0.13 meV per atom in nine of ten, but about one magnetic run in fifty ended in another state."}, "notes": ["The moments are spins alone, and a site's is that within a sphere whose radius is about 0.4 of its atom's shortest bond.", "A label such as Rh1 counts that element's sites, in the structure's order.", "The values with spin–orbit coupling rest on a further run, with no atom moved and the spins started along c. All the others leave it out.", "r²SCAN puts the magnetic metals Cr, Fe and Co too low in energy beside many of their compounds, so one that has been made can seem unstable, most of all where that element is among its competing phases.", "Plain r²SCAN's moments in the antiferromagnetic metals that we tested were about right where the measured ones are large, but 1 to 2 μB too high where those are about 2 μB or less. Plain r²SCAN also gives moments, small or large, to many metals that have no magnetic order."], "caution": "Some of these results are doubtful; see the notes after them.", "values": {"magnetic_order": "antiferromagnetic", "kind_of_order_is_decided_in_this_method": true, "net_moment_μB_per_formula_unit": 0.0, "site_moments_μB": {"Co": [2.28, -2.28], "Rh1": [0.42, -0.42], "Rh3": [0.45, -0.45]}, "with_spin_orbit": {"sizes_of_spin_moments_μB": {"Co": 2.28, "Rh": {"from": 0.0, "to": 0.47}}}, "without_it_on_the_same_k_points": {"sizes_of_spin_moments_μB": {"Co": 2.28, "Rh": {"from": 0.0, "to": 0.49}}}, "list_of_orders": [{"order": "parallel spins", "energy_meV_per_magnetic_atom": 0}, {"order": "the ground state's order (spins opposed in none of the Co–Co pairs at 3.80 Å and all at 7.58 Å)", "energy_meV_per_magnetic_atom": 0.1}, {"order": "spins opposed in 1/4 of the Co–Co pairs at 3.80 Å and none at 7.58 Å", "energy_meV_per_magnetic_atom": 31}, {"order": "spins opposed in half of the Co–Co pairs at 3.80 Å and none at 7.58 Å", "energy_meV_per_magnetic_atom": 67}, {"order": "spins opposed in all of the Co–Co pairs at 3.80 Å and all at 7.58 Å", "energy_meV_per_magnetic_atom": 129}]}, "structure": {"cell": {"a": 3.806, "c": 7.564}, "sites": [["Co", "1a", 0, 0, 0], ["Rh", "1c", 0.5, 0.5, 0], ["Rh", "1d", 0.5, 0.5, 0.5], ["Rh", "4i", 0, 0.5, 0.2422], ["Pt", "1b", 0, 0, 0.5]], "relaxed_in": "r²SCAN", "starting_structure": "a calculated one from the Alexandria database"}, "ground_state": {"method": "r²SCAN", "program": "dft", "energy_above_hull_meV_per_atom": 34}, "notes_on_the_results": {"notes": ["By their coarse meshes of k-points, the list's energies can be several meV off.", "Spins are parallel out to 5.38 Å, and opposed in all of the Co–Co pairs at 7.56 Å and in none at 7.61 Å. The spins form alternating (001) layers, 7.6 Å apart.", "This is the lowest state found from nine collinear starts. The list's distances and energies, per Co, are from rougher runs with fewer k-points, on the structure relaxed from parallel spins. With the two compared states relaxed and with the full k-points, this state lies 15.8 meV per Co below parallel spins. The list leaves out further states, from +75 up."]}}